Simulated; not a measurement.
{"formula": "KLiHg2I6", "space_group": "R-3", "property": "electric field gradients and quadrupole couplings", "method": {"name": "r²SCAN+rVV10", "program": "dft", "known_error": "These runs use's own PAW data, which differ from the ground state's."}, "notes": ["The gradients are for atoms at rest. Vzz is the tensor's principal value of largest size. A coupling is the size of eQVzz/h, for the isotope's tabulated quadrupole moment Q (Stone, IAEA, INDC(NDS)-0833, 2021).", "Spin–orbit coupling is left out, which can move the gradients at and beside Hg and I. In our tests it moved some heavy elements' by next to nothing, and Bi's in Bi₂Se₃ by over half.", "We haven't compared a gradient at Hg with measurement, so the known error doesn't cover it.", "The remaining notes are on the crystal's structure and ground state.", "The gap of a halide in r²SCAN+rVV10 is typically 25 to 35% too narrow, by our tests.", "With spin–orbit coupling a gap in r²SCAN+rVV10 is usually too narrow, so it needn't be nearer the real one than the gap without."], "structure": {"cell": {"a": 7.893, "c": 22.119}, "sites": [["K", "3a", 0, 0, 0], ["Li", "3b", 0, 0, 0.5], ["Hg", "6c", 0, 0, 0.2428], ["I", "18f", 0.0055, 0.3044, 0.4211]], "relaxed_in": "r²SCAN+rVV10", "starting_structure": "a calculated one from the Alexandria database"}, "values": {"sites": {"K": {"Vzz_1e21_V_per_m2": -0.029, "asymmetry": 0.0, "isotope": "39K", "quadrupole_coupling_size_MHz": 0.042, "highest_NQR_line_MHz": 0.021}, "Li": {"Vzz_1e21_V_per_m2": 0.0}, "Hg": {"Vzz_1e21_V_per_m2": 52.0, "asymmetry": 0.0, "Vzz_axis": "along c", "isotope": "201Hg", "quadrupole_coupling_size_MHz": 487, "highest_NQR_line_MHz": 243}, "I": {"Vzz_1e21_V_per_m2": 55.7, "asymmetry": 0.22, "isotope": "127I", "quadrupole_coupling_size_MHz": 926, "highest_NQR_line_MHz": 275}}}, "ground_state": {"method": "r²SCAN+rVV10", "program": "dft", "energy_above_hull_meV_per_atom": 41, "magnetic_order": "none"}, "notes_on_the_results": {"notes": ["At Li, Vzz is under 0.005 in size, and is counted as zero."]}, "run_times": {"this_property": ["r²SCAN+rVV10 single point with electric field gradients (10 atoms, 100 k-points): 32 s on 4 vCPUs (Intel Xeon)."]}}